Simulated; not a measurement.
{"material": "amorphous SiO₂/largely crystalline HfO₂ with an oxide layer of 75% Pm and 25% Eu", "family": "dipole layers between amorphous silica and largely crystalline hafnia", "design": {"dopant": "Eu", "codopant": "Pm", "share": 75}, "added_cations_1e14_per_cm2": {"Eu": 1.81, "Pm": 5.44}, "method": "Learned potentials made this structure. NEP89 quenched the two films, and PET-MAD relaxed them, and then, with every mass set to 25 u, melted the middle of the stack at 5000 K, held it at 3200 K for 4.5 ps, cooled it to 1400 K in 9 ps and then to 100 K, and relaxed it. r²SCAN in VASP at 420 eV (PAW, Γ point, dipole correction) then relaxed it for up to 12 steps, towards 0.12 eV/Å. Atoms tagged 0 stayed where the potentials put them, and those tagged 2 moved as one body. A threshold shift is the vacuum step of a blank, which is the same stack with a layer of HfO₂, less this stack's. The learned potential is poor for open 4f shells, so it melted Y in place of Eu, and only the DFT relaxation tells the two apart. There Eu is trivalent, with its 4f electrons held in the core, so their levels are left out of the gap. The learned potential is poor for open 4f shells, so it melted La in place of Pm, and only the DFT relaxation tells the two apart. There Pm is trivalent, with its 4f electrons held in the core, so their levels are left out of the gap. Our DFT code has no PAW file of Eu, Gd or Yb with 4f in the core, so VASP calculated these cells. The undoped ones are our DFT code's.", "check_against_measurements": "This method missed its check: for six elements, differences between mean shifts were 0.32 V off, where 0.25 was allowed and predicting no change gives 0.44. That supports a large change's direction, and not its size. The other quantities are unchecked. No measured shift was compared for Eu. No measured shift was compared for Pm.", "limits": "There is no silicon channel, gate metal or fixed charge, and the layer was put at the interface by hand. The potentials have no explicit long-range electrostatics. PET-MAD's energies favour large dipoles more than r²SCAN's do, so it probably exaggerates differences between layers. The slab's free faces can set its gap. The melt's height is fixed by an assumed volume for each oxide, which the added thickness mostly repeats.", "note": "This is one small glass. Its step scatters from glass to glass by 0.6 to 1.2 V, depending on the layer, so only the mean of many is a prediction. A state's shares are of its weight inside VASP's PAW spheres, and another division would give other shares.", "caution": "Some of these results are doubtful; see the notes after them.", "zero_of_the_shifts": "The blank only adds HfO₂ to HfO₂, which should shift nothing, yet its vacuum step lies 0.26 ± 0.05 V from that of the stack with no layer, for an unknown cause. So the zero of these shifts is unsure by about that much, and those from the blank were mostly more negative than the measured ones.", "threshold_shift_of_all_cells_V": {"mean": -0.5, "standard_error": 0.063, "cells": 128, "mean_from_the_stack_with_no_layer": -0.236}, "r2SCAN": {"vacuum_step_hafnia_less_silica_eV": -0.371, "slab_gap_eV": 3.887, "highest_filled_state_shares": {"O": 0.93, "Si": 0.0, "Hf": 0.06, "Pm": 0.01, "Eu": 0.0}, "lowest_empty_state_shares": {"O": 0.6, "Si": 0.28, "Hf": 0.05, "Pm": 0.05, "Eu": 0.02}, "threshold_shift_V": -1.011, "largest_force_left_eV_per_angstrom": 0.157, "dopants": {"Eu": {"effective_coordination_number": 5.69, "oxygen_bond_angstrom": 2.313, "share_of_its_oxygens_on_Si": 0.62, "share_of_its_oxygens_on_Hf": 0.46}, "Pm": {"effective_coordination_number": 5.5, "oxygen_bond_angstrom": 2.364, "share_of_its_oxygens_on_Si": 0.28, "share_of_its_oxygens_on_Hf": 0.76}}, "Si_O_Si_bridges": 42, "oxygens_on_one_Si": 11, "O_O_bonds": 0}, "structure_from_the_learned_potentials": {"cell_angstrom": [10.5, 10.5, 29.0], "elements": "O O O O O O O O Si O Si O O O Si O Si O O Si O Si O O Si Si Si O O O Si O O O Si O Si O O O Si O O O O O O O O Si Si Si Si O Si O O O O Si O O Si O Si O Si O O O Si Si Hf O O Hf Hf O O O O Hf O O O O O Hf O Hf O O O O Hf O O Hf O Hf O Hf O O O O O O Hf O O O O Hf Hf Hf O Hf O O Hf O O O Hf O Hf O O O Hf Hf O O Hf O Hf O O O Hf O Hf O O O Pm Eu Eu Pm O O O O O O Pm O Pm O O Pm O Pm", "tags": "00101010110110110010100000011110010101010110100010100010111100111010101121212222121221211112112121121212221122221211212211212212212211211112121111111111111111111111", "positions_angstrom": [[5.346, 7.885, 5.389], [6.791, 5.822, 5.79], [6.851, 8.564, 9.098], [0.037, 2.566, 6.605], [7.393, 4.861, 12.716], [3.437, 4.273, 8.024], [9.349, 6.388, 12.179], [1.665, 0.792, 5.637], [4.184, 0.18, 13.377], [7.274, 0.305, 10.503], [1.586, 2.216, 6.399], [7.254, 4.854, 9.884], [1.12, 9.598, 10.288], [2.336, 8.826, 7.135], [7.616, 9.996, 9.112], [0.329, 3.162, 13.257], [7.77, 0.373, 6.238], [4.191, 5.452, 5.766], [7.84, 2.752, 11.259], [1.474, 7.513, 7.612], [5.358, 3.782, 11.546], [8.383, 5.905, 6.059], [7.542, 0.557, 7.833], [5.347, 9.317, 7.586], [9.937, 8.491, 5.849], [5.214, 8.133, 8.7], [2.143, 9.734, 5.774], [1.145, 5.386, 14.126], [7.086, 7.967, 11.818], [2.267, 7.68, 11.713], [10.062, 9.927, 10.545], [5.153, 6.782, 7.785], [8.458, 3.424, 7.925], [1.093, 5.039, 11.576], [2.932, 2.97, 8.839], [4.352, 1.478, 12.449], [5.375, 6.476, 6.188], [9.568, 9.007, 11.831], [8.534, 5.994, 7.684], [4.858, 0.406, 14.852], [9.028, 3.075, 6.427], [8.008, 0.841, 13.113], [9.783, 4.857, 9.799], [8.937, 9.77, 5.939], [0.13, 7.219, 10.206], [9.098, 7.178, 5.313], [3.725, 9.862, 5.333], [1.899, 6.135, 6.832], [9.21, 9.652, 9.222], [8.52, 4.809, 8.795], [5.456, 8.08, 11.749], [2.922, 4.879, 6.593], [5.168, 9.394, 5.957], [10.449, 7.977, 7.304], [8.581, 7.86, 12.452], [0.84, 8.941, 5.07], [4.726, 8.088, 10.245], [3.045, 3.813, 12.993], [9.763, 0.91, 11.138], [1.484, 4.249, 12.978], [6.382, 10.398, 5.524], [2.355, 1.893, 7.786], [1.547, 8.01, 10.381], [2.964, 2.763, 10.333], [8.173, 1.214, 11.551], [8.192, 1.866, 5.73], [4.481, 3.071, 12.739], [2.261, 3.598, 5.801], [2.234, 7.409, 9.042], [8.988, 4.465, 5.575], [10.353, 5.834, 10.955], [6.953, 4.112, 11.344], [3.856, 2.334, 23.505], [9.07, 4.589, 18.926], [2.567, 4.087, 23.875], [7.75, 5.98, 19.8], [1.19, 4.086, 22.405], [0.068, 9.336, 22.108], [7.848, 5.829, 21.914], [7.842, 9.331, 21.914], [3.673, 9.964, 18.142], [3.853, 9.334, 23.505], [6.531, 7.519, 20.297], [5.321, 5.835, 22.107], [5.007, 7.584, 23.926], [1.306, 3.931, 20.179], [2.594, 9.334, 21.922], [5.288, 4.134, 18.626], [6.804, 5.673, 18.006], [8.209, 4.457, 16.919], [1.744, 2.43, 18.029], [7.812, 7.583, 23.866], [6.539, 0.411, 20.251], [8.196, 3.316, 15.227], [1.19, 7.587, 22.407], [9.004, 7.579, 19.527], [2.562, 0.584, 23.876], [2.53, 9.321, 19.67], [3.909, 4.221, 20.183], [3.858, 5.834, 23.503], [1.968, 0.672, 20.295], [6.442, 4.085, 22.4], [9.54, 2.344, 17.72], [10.253, 7.587, 23.93], [5.009, 4.085, 23.927], [2.564, 7.587, 23.878], [2.084, 7.809, 17.332], [3.351, 6.589, 15.308], [9.101, 9.334, 23.497], [2.598, 5.838, 21.921], [0.071, 2.336, 22.109], [5.317, 9.336, 22.11], [4.019, 5.542, 18.031], [9.103, 2.335, 23.498], [7.501, 9.238, 19.628], [7.954, 8.048, 15.996], [5.004, 0.585, 23.929], [2.788, 2.492, 19.82], [7.811, 0.587, 23.862], [10.251, 0.585, 23.926], [1.352, 6.601, 15.856], [8.617, 8.22, 14.016], [7.814, 4.087, 23.875], [8.874, 0.064, 19.018], [6.434, 0.586, 22.397], [7.845, 2.343, 21.914], [0.253, 7.653, 18.497], [0.074, 5.837, 22.114], [10.256, 4.084, 23.928], [4.31, 2.359, 18.425], [1.188, 0.586, 22.405], [9.103, 5.833, 23.5], [1.065, 8.103, 14.603], [1.012, 0.551, 15.979], [6.437, 7.586, 22.396], [10.311, 4.712, 16.413], [0.406, 3.912, 18.209], [1.369, 7.581, 20.271], [3.818, 7.67, 19.67], [2.596, 2.332, 21.923], [2.826, 5.942, 19.743], [5.318, 2.336, 22.109], [10.104, 0.429, 17.419], [6.774, 3.08, 17.518], [4.875, 9.391, 12.58], [2.666, 10.202, 13.677], [4.581, 7.765, 17.343], [9.359, 4.642, 14.006], [3.044, 7.952, 13.59], [5.739, 5.642, 14.372], [6.055, 7.753, 15.427], [8.846, 10.188, 16.001], [5.297, 3.231, 14.154], [7.943, 5.92, 15.518], [0.754, 9.61, 18.557], [7.024, 8.742, 17.734], [6.996, 1.475, 15.091], [1.23, 5.767, 18.354], [7.912, 2.146, 19.538], [4.864, 6.862, 12.616], [9.858, 7.455, 16.723], [0.105, 10.132, 14.08], [6.616, 4.195, 20.229], [3.188, 1.025, 16.627]]}, "structure_after_r2SCAN": {"cell_angstrom": [10.5, 10.5, 29.0], "elements": "O O O O O O O O Si O Si O O O Si O Si O O Si O Si O O Si Si Si O O O Si O O O Si O Si O O O Si O O O O O O O O Si Si Si Si O Si O O O O Si O O Si O Si O Si O O O Si Si Hf O O Hf Hf O O O O Hf O O O O O Hf O Hf O O O O Hf O O Hf O Hf O Hf O O O O O O Hf O O O O Hf Hf Hf O Hf O O Hf O O O Hf O Hf O O O Hf Hf O O Hf O Hf O O O Hf O Hf O O O Pm Eu Eu Pm O O O O O O Pm O Pm O O Pm O Pm", "tags": "00101010110110110010100000011110010101010110100010100010111100111010101121212222121221211112112121121212221122221211212211212212212211211112121111111111111111111111", "positions_angstrom": [[5.346, 7.885, 5.389], [6.791, 5.822, 5.79], [6.826, 8.573, 9.113], [0.037, 2.566, 6.605], [7.152, 4.884, 12.628], [3.437, 4.273, 8.024], [9.224, 6.222, 12.027], [1.665, 0.792, 5.637], [3.975, 0.038, 13.319], [7.215, 0.376, 10.463], [1.586, 2.216, 6.399], [7.259, 4.762, 9.87], [1.064, 9.557, 10.287], [2.336, 8.826, 7.135], [7.585, 10.012, 9.121], [0.288, 2.966, 12.998], [7.77, 0.373, 6.238], [4.191, 5.452, 5.766], [7.921, 2.745, 11.458], [1.474, 7.513, 7.612], [5.33, 3.495, 11.36], [8.383, 5.905, 6.059], [7.542, 0.557, 7.833], [5.347, 9.317, 7.586], [9.937, 8.491, 5.849], [5.214, 8.133, 8.7], [2.143, 9.734, 5.774], [1.068, 5.042, 14.174], [6.958, 7.867, 11.718], [2.185, 7.686, 11.759], [10.006, 9.848, 10.574], [5.153, 6.782, 7.785], [8.458, 3.424, 7.925], [1.09, 5.041, 11.58], [2.932, 2.97, 8.839], [4.086, 1.285, 12.321], [5.375, 6.476, 6.188], [9.464, 8.849, 11.792], [8.534, 5.994, 7.684], [4.654, 0.302, 14.784], [9.028, 3.075, 6.427], [7.857, 0.612, 13.099], [9.832, 4.796, 9.721], [8.937, 9.77, 5.939], [0.12, 7.166, 10.172], [9.098, 7.178, 5.313], [3.725, 9.862, 5.333], [1.899, 6.135, 6.832], [9.165, 9.631, 9.232], [8.52, 4.809, 8.795], [5.328, 7.96, 11.712], [2.922, 4.879, 6.593], [5.168, 9.394, 5.957], [10.449, 7.977, 7.304], [8.442, 7.666, 12.322], [0.84, 8.941, 5.07], [4.643, 8.068, 10.201], [3.017, 3.735, 12.854], [9.7, 0.799, 11.215], [1.432, 4.079, 12.884], [6.382, 10.398, 5.524], [2.355, 1.893, 7.786], [1.521, 7.982, 10.39], [2.923, 2.745, 10.33], [8.128, 1.142, 11.609], [8.192, 1.866, 5.73], [4.378, 2.868, 12.56], [2.261, 3.598, 5.801], [2.224, 7.408, 9.046], [8.988, 4.465, 5.575], [10.353, 5.771, 10.899], [6.88, 4.009, 11.303], [3.388, 1.756, 23.164], [8.631, 4.159, 18.627], [2.099, 3.509, 23.534], [7.269, 5.434, 19.518], [0.723, 3.508, 22.064], [-0.4, 8.758, 21.768], [7.38, 5.251, 21.574], [7.375, 8.753, 21.573], [3.41, 9.356, 17.794], [3.385, 8.756, 23.165], [6.087, 6.992, 19.966], [4.854, 5.257, 21.767], [4.539, 7.006, 23.586], [0.845, 3.383, 19.858], [2.126, 8.756, 21.582], [4.824, 3.566, 18.334], [6.273, 5.154, 17.744], [7.764, 4.009, 16.668], [1.324, 1.93, 17.702], [7.344, 7.005, 23.526], [6.08, -0.114, 19.929], [7.831, 2.981, 14.961], [0.722, 7.009, 22.066], [8.561, 7.022, 19.342], [2.094, 0.006, 23.536], [2.162, 8.688, 19.243], [3.459, 3.653, 19.861], [3.39, 5.256, 23.162], [1.614, 0.081, 19.876], [5.974, 3.508, 22.059], [9.098, 1.821, 17.596], [9.785, 7.009, 23.59], [4.541, 3.507, 23.587], [2.096, 7.009, 23.538], [1.839, 7.326, 17.442], [3.239, 6.258, 15.336], [8.633, 8.756, 23.157], [2.13, 5.26, 21.581], [-0.397, 1.758, 21.768], [4.849, 8.758, 21.769], [3.597, 5.01, 17.754], [8.635, 1.757, 23.158], [7.123, 8.734, 19.425], [7.622, 7.647, 15.796], [4.536, 0.007, 23.589], [2.332, 1.935, 19.496], [7.343, 0.009, 23.522], [9.783, 0.007, 23.586], [1.264, 6.234, 15.841], [8.482, 7.92, 13.906], [7.346, 3.51, 23.535], [8.475, -0.415, 18.881], [5.966, 0.008, 22.057], [7.377, 1.765, 21.574], [-0.242, 7.059, 18.328], [-0.394, 5.259, 21.773], [9.788, 3.506, 23.588], [3.868, 1.8, 18.106], [0.72, 0.008, 22.064], [8.635, 5.255, 23.16], [0.987, 7.776, 14.64], [0.674, 0.038, 15.917], [5.969, 7.008, 22.056], [9.799, 4.132, 16.167], [-0.042, 3.375, 17.923], [0.962, 6.952, 19.983], [3.462, 7.092, 19.499], [2.128, 1.754, 21.582], [2.407, 5.419, 19.421], [4.851, 1.758, 21.769], [9.754, -0.061, 17.325], [6.39, 2.531, 17.243], [4.741, 9.251, 12.577], [2.491, 10.032, 13.749], [4.426, 7.184, 17.297], [9.185, 4.282, 13.862], [3.045, 7.772, 13.69], [5.512, 5.361, 14.177], [5.726, 7.493, 15.181], [8.502, 9.79, 15.871], [5.212, 3.008, 13.952], [7.526, 5.581, 15.387], [0.256, 8.991, 18.359], [6.704, 8.187, 17.537], [6.787, 1.113, 15.02], [0.816, 5.226, 17.954], [7.421, 1.61, 19.249], [4.748, 6.682, 12.49], [9.546, 7.012, 16.489], [-0.164, 9.598, 14.12], [6.171, 3.607, 19.906], [2.859, 0.486, 16.418]]}, "notes_on_the_results": {"known_limit": "Where our DFT code holds a lanthanide's 4f shell in the core, it uses pslibrary's PAW files with an added f projector. That projector was set by agreement with VASP, so a repeat in VASP isn't wholly independent. "}, "run_times": ["melt and quench of 2 cells with the learned potential PET-MAD, 64 runs (164 atoms): 1,916 to 7,999 s each on 4 vCPUs (AMD EPYC, Intel Xeon).", "r²SCAN relaxation in VASP, 128 runs (164 atoms): 861 to 7,116 s each on 16 vCPUs (AMD EPYC, Intel Xeon).", "HSE06 single point in VASP, 4 runs (164 atoms): 1,146 to 2,007 s each on 16 vCPUs (AMD EPYC)."]}